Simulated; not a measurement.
{"formula": "CrIrGa2", "space_group": "Fm-3m", "property": "magnetic moments under pressure", "method": {"name": "r²SCAN, from cells of slightly less and more volume with the shape and atoms relaxed, at 0 K", "program": "dft", "known_error": "In our tests of r²SCAN on three strongly magnetic metals, the net moment's fall with pressure was within 12% of the measured one in two of them, but three times too small in YFe₂, and in 29 crystals whose d ln m/d ln V was 1 or more, another meta-GGA found no magnetic order in half, and typically differed by a factor of two in the rest."}, "notes": ["The values leave out spin–orbit coupling.", "The remaining notes are on the crystal's structure and ground state.", "r²SCAN puts the magnetic metals Cr, Fe and Co too low in energy beside many of their compounds, so one that has been made can seem unstable, most of all where that element is among its competing phases.", "r²SCAN can give a metal moments that are too large, or that the real one lacks, and can choose the wrong order."], "caution": "Some of these results are doubtful; see the notes after them.", "values": {"log_moment_slope_with_log_volume": 0.71, "hydrostatic_bulk_modulus_GPa": 170}, "structure": {"cell": {"a": 6.081}, "sites": [["Cr", "4a", 0, 0, 0], ["Ir", "4b", 0.5, 0.5, 0.5], ["Ga", "8c", 0.25, 0.25, 0.25]], "relaxed_in": "r²SCAN", "starting_structure": "a calculated one from the Alexandria database"}, "ground_state": {"method": "r²SCAN", "program": "dft", "energy_above_hull_meV_per_atom": 34, "magnetic_order": "ferromagnetic"}, "notes_on_the_results": {"notes": ["With 2% less and more volume (steps of 0.02 in ln V), and the shape and atoms relaxed, in the same magnetic order, the pressure changes by +3.58 and −3.23 GPa, which is a bulk modulus of 170 GPa.", "The integral of the spin density's size, which is 1.02 μB per atom, changes by −1.41% when squeezed and by +1.43% when stretched, so d ln m/d ln V is 0.71. The net moment changes by −0.029 and +0.033 μB per formula unit.", "In this method a strain lowers the structure's energy, so it is mechanically unstable, and these results are for it with its symmetry kept."]}, "run_times": {"this_property": ["r²SCAN relaxation in a fixed cell, 3 runs (4 atoms, 16×16×16 k-mesh, spin-polarised, 1 step): 6 to 12 s each on 16 vCPUs (Intel Xeon), summing to 30 s."]}}